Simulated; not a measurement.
{"formula": "Gd3Sc5O12", "space_group": "Ia-3d", "property": "barrier to an ion's migration", "of": {"ion": "O", "charge": -2, "mechanism": "vacancy", "path": "the easiest"}, "method": {"name": "HSE06 in a supercell, on paths from nudged elastic bands in the learned potential PET-OMat", "program": "The DFT code, with UPET 0.3.1 and ASE 3.30 for the paths", "known_error": "In our tests on 21 barriers of charged defects in insulators, nearly all of them vacancies, HSE06 missed the measured one by 0.16 eV on average and was too low in 17, where r²SCAN missed by 0.13 eV; none of those tests was on a magnet."}, "notes": ["The barrier is the least energy, above the lowest form of one isolated vacancy, at which the hops that were found join into an endless path. The energy to make the vacancy, its binding to other defects, and zero-point motion are left out.", "The supercell has 80 atoms and repeats every 11.1 Å, with the crystal's lattice held. The vacancy is made by removing O²⁻, against a uniform background charge, so no polaron goes with it. The lattice is r²SCAN's, and HSE06's own could give another barrier. The potential has no notion of charge, so its own energies may be those of another charge.", "The potential's own figures and the hops' lengths come from structures that the learned potential PET-OMat relaxed and DFT didn't. The potential was trained on PBE, and has no notion of charge.", "HSE06 samples the supercell's whole zone with one special k-point.", "DFT starts each form from the potential's structure, and can relax it into another, so two forms with one energy in DFT may have become the same.", "The search follows a limited number of forms and hops, and can miss a lower path.", "Fixed settings of the search for hops, unless a run says otherwise: BFGS relaxes the defect's forms to 0.015 eV/Å or for 150 steps, whichever comes first. Each hop is first relaxed halfway along, in up to 5 of the roomiest ways past the atoms in between. Only hops that may bear on a barrier, and a few more, get a band, by one of those ways. Another way gets one only if its middle lies below that band's top, so a lower way can be missed. A band starts with 5 to 9 images between its ends, and has springs of 1 eV/Å² and the improved tangent. FIRE moves it to 0.3 eV/Å or for 25 steps, and then, with its top image climbing and looser limits for the others, to 0.04 eV/Å or for 80 steps. A band that passes a resting place is split there. A top image that hasn't settled is then moved on its own, by BFGS. A hop is given up if its ends relax to other places, if over 0.12 eV/Å is left on its top image, or if an atom jumps over 2.2 Å between images. In a larger cell BFGS relaxes each form and saddle to 0.01 eV/Å or for 110 steps, with a saddle kept from moving along its unstable mode, or along its band if none is found. It counts as lost there if its fastest atom's distance to one of its 4 nearest neighbours changes by over 0.3 Å. Any band still running 120 minutes into the search is stopped, and so is any relaxation at 180 minutes.", "Fixed settings of the denser bands in PET-OMat: up to 12 hops that still have no saddle, and may decide the easiest path or the barrier that was asked for, get such bands from two starts, and keep the lower. Those have 7 to 35 images between their ends, whatever number the run has set, and springs of 5 eV/Å². FIRE moves them whole for up to 250 steps, and only then do their top images climb, by BFGS. They are given up 220 minutes into the search, and in this potential the search's other two limits on time are 180 minutes longer than usual.", "Fixed settings of DFT's correction of a hop: it takes up to 10 quasi-Newton steps, which start from the potential's force constants and move no atom over 0.2 Å. They end once the next is predicted to change the energy by under 0.02 eV, or 0.06 after the last that is allowed, and that change is added. A saddle whose first forces reach 0.15 eV/Å (rms) is also tested by a step off it, if any step is left. HSE06 takes its own such steps after the semilocal functional's, from that one's geometry and force constants wherever it has settled the cell.", "The remaining notes are on the crystal's structure and ground state.", "The gap in r²SCAN is typically 20 to 30% too narrow, by our tests.", "r²SCAN can choose the wrong magnetic order, or give one to a crystal that really has none."], "caution": "Some of these results are doubtful; see the notes after them.", "values": {"barrier_eV": 0.33, "path_crosses_the_crystal": "along ⟨111⟩, or along a like direction in a separate row", "hops_calculated_in_DFT": [{"between": "the split vacancy of 3.10 Å and the split vacancy of 3.10 Å", "length_Å": 0.96, "direction": "along ⟨221⟩", "saddle_above_the_lowest_form_eV": 0.03}, {"between": "the split vacancy of 3.10 Å and the split vacancy of 2.81 Å", "atoms_move_by_Å": [1.51, 1.2], "saddle_above_the_lowest_form_eV": 0.33}], "energy_above_the_lowest_form_eV": {"the split vacancy of 3.10 Å": 0.0, "the plain vacancy": 0.01, "the split vacancy of 3.19 Å": 0.28, "the split vacancy of 2.81 Å": 0.33}, "by_the_learned_potential_alone": {"barrier_without_size_correction_eV": 0.27, "energies_along_the_limiting_hop_without_size_correction_eV": [0.0, 0.1, 0.16, 0.15, 0.19, 0.26, 0.27]}}, "structure": {"cell": {"a": 12.865}, "sites": [["Gd", "24c", 0.125, 0, 0.25], ["Sc", "16a", 0, 0, 0], ["Sc", "24d", 0.375, 0, 0.25], ["O", "96h", 0.0248, 0.059, 0.6516]], "relaxed_in": "r²SCAN", "starting_structure": "a calculated one from the Alexandria database"}, "ground_state": {"method": "r²SCAN", "program": "dft", "energy_above_hull_meV_per_atom": 91, "magnetic_order": "antiferromagnetic", "kind_of_order_is_decided_in_this_method": false}, "notes_on_the_results": {"notes": ["As the potential relaxes it in this supercell, without DFT, the vacancy is split, with one O between two empty sites that lie 3.10 Å apart (that O has 3 Sc at 2.05 to 2.34 Å and 1 Gd at 2.44 Å). It is 0.27 eV higher when split, with one O between two empty sites that lie 2.81 Å apart (that O has 2 Sc at 2.16 Å and 2 Gd at 2.37 Å); 0.40 eV higher when split, with one O between two empty sites that lie 3.19 Å apart (that O has 3 Sc at 2.00 to 2.09 Å and 1 Gd at 2.87 Å); and 0.45 eV higher on a single site. As DFT relaxed the plain vacancy, an atom moved 1.0 Å, so its energy may be another form's.", "The limiting hop runs uphill nearly all the way, so the barrier is the vacancy's own energy at its upper end, from which it has next to no barrier against falling back.", "The barrier isn't corrected for the strain between the defect and its periodic copies, which is often worth 0.1 eV. The potential's correction, from a cell of 320 atoms (18.2 Å), wasn't applied, since the potential misses HSE06's energy for a form or saddle here by over 0.2 eV.", "In the potential the limiting hop only rises, with no saddle, so its top is the vacancy at its upper end.", "For comparison, r²SCAN by the DFT code puts the limiting saddle 0.28 eV above the same form of the vacancy, in the same supercell, where HSE06 has 0.32.", "The supercell's net moment is 0.0 μB with the vacancy at rest, and 0.0 at the saddle. Each was started from one pattern of spins, and other states of the spins or orbitals, which weren't searched, could shift the barrier.", "On the vacancy as r²SCAN had relaxed it, HSE06 found forces of 0.10 eV/Å (rms), and took 1 step, which moved atoms by up to 0.05 Å. On the saddle as r²SCAN had relaxed it, HSE06 found forces of 0.10 eV/Å (rms), and took 1 step, which moved atoms by up to 0.03 Å.", "Of 11 candidate hops, the potential has a finished band for 9. The search dropped 1 of the 11 beforehand, for lying over about 8 eV halfway or for sliding to another resting place. With no correction for the cell's size, it has the limiting hop's top at 0.27 eV. The lowest hops that this calculation left to the potential are one from the split vacancy of 3.10 Å to the split vacancy of 3.19 Å, in which 2 atoms move together, by 1.61 and 1.20 Å, with its top at 0.41 eV; one from the split vacancy of 3.10 Å to the plain vacancy, of 1.20 Å, at 0.46 eV; one from the plain vacancy to the split vacancy of 3.19 Å, of 1.61 Å, at 0.57 eV. Those with no finished band include one from the split vacancy of 3.19 Å to the split vacancy of 2.81 Å, in which 2 atoms move, by 1.72 and 1.44 Å, whose roughly relaxed middle lies at 0.61 eV.", "To the potential this lattice is squeezed, with a mean pressure of 3.0 GPa, which can shift its own values. PET-OMat takes no spins as input, and learned mostly from parallel ones.", "In the supercell the potential has 0.27 eV for the saddle that limits its own easiest path, and on the same structures, with no atom moved, a second potential, MACE-MPA-0, has 0.29 eV.", "The remaining notes are on the crystal's structure and ground state.", "The magnetic order is undecided, since the lowest states are too close to rank with confidence.", "The gap depends on the order: in r²SCAN and on the same k-points, another state, with a net moment of 7.0 μB per formula unit, has a gap that is 0.07 eV narrower."]}, "run_times": {"this_property": ["PBEsol+U single point (80 atoms, 2×2×2 k-mesh, spin-polarised): 17 s on 16 vCPUs (AMD EPYC).", "HSE06 single point, 14 runs (1 k-point, spin-polarised): from 34 s (80 atoms) to 4.2 min (79 atoms, charged cell) on 16 vCPUs, summing to 35 min.", "r²SCAN single point, 18 runs (1 k-point, spin-polarised): from 14 s (80 atoms) to 1.7 min (79 atoms, charged cell) on 4 vCPUs, summing to 17 min.", "The learned potential PET-OMat, relaxations and nudged elastic bands for a vacancy's hops, then single points of the smaller cell in MACE-MPA-0 (79 atoms, at least 9 paths, minima and saddles relaxed again with 319 atoms): 18 min on 16 vCPUs (AMD EPYC).", "The learned potential PET-OMat, finite-difference Hessian to precondition DFT's steps, 6 runs (79 atoms): 71 to 79 s each on 4 vCPUs, summing to 7.5 min.", "Together these used 16 vCPU-hours."]}}